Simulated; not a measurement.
{"formula": "RbNaZn2P2", "space_group": "P-3m1", "property": "point defect", "of": {"defect": "P vacancy"}, "method": {"name": "DD-RSH-CAM supercell at one k-point, with the atoms held where r²SCAN left them after a search in PBEsol, and corrected for its size", "program": "VASP 6.6.1, with our DFT code for the band gap and the permittivities, and pydefect 0.10.1 for the correction", "known_error": "Seven anion vacancies' levels were 0.2 eV from measured ones on average."}, "notes": ["Charges from +3 to −3 were calculated, in a supercell of 54 atoms whose images lie 11.9 Å apart. There, at one mean-value k-point, away from Γ, VASP relaxed 20 defect structures with PBEsol, and then, with r²SCAN, the best at each charge that the defect held. A relaxation stops, often at its first step in the second functional, once it is predicted to gain under 4 meV more in the first or 8 meV in the second, and that gain is counted. One that runs out of steps may have up to 50 meV left. The size correction (after Kumagai and Oba) uses a static permittivity of 8.8 to 13.1 by axis.", "The remaining notes are on the crystal's structure and ground state.", "The gap in r²SCAN is typically 20 to 30% too narrow, by our tests."], "caution": "Some of these results are doubtful; see the notes after them.", "structure": {"cell": {"a": 4.046, "c": 9.678}, "sites": [["Rb", "1a", 0, 0, 0], ["Na", "1b", 0, 0, 0.5], ["Zn", "2d", "1/3", "2/3", 0.2854], ["P", "2d", "1/3", "2/3", 0.7206]], "relaxed_in": "r²SCAN", "starting_structure": "a calculated one from the Open Quantum Materials Database"}, "values": {"host_band_gap_eV": 1.82, "stable_charges": [3, 2, 1, 0, -2], "further_charges_may_be_stable": true, "transition_levels": [{"charges": "+3/+2", "above_valence_band_eV": 0.06, "below_conduction_band_eV": 1.76}, {"charges": "+2/+1", "above_valence_band_eV": 0.3, "below_conduction_band_eV": 1.52}, {"charges": "+1/0", "above_valence_band_eV": 1.41, "below_conduction_band_eV": 0.41}, {"charges": "0/-2", "above_valence_band_eV": 1.63, "below_conduction_band_eV": 0.19}]}, "ground_state": {"method": "r²SCAN", "program": "our DFT code", "energy_above_hull_meV_per_atom": 0, "magnetic_order": "none"}, "notes_on_the_results": {"notes": ["VASP then ran DD-RSH-CAM on six of the defect's structures and on the perfect cell, with the atoms held. Those are the states that were stable in r²SCAN or might become so, and the hybrid hasn't tested any other charge. The valence-band top is the perfect cell's highest level, moved by r²SCAN's step from its k-point to the true top, and the gap of 1.8 eV is DD-RSH-CAM's by our DFT code. DD-RSH-CAM's share of exact exchange falls from 100% at short range to 14% at long range, which is the inverse of the crystal's electronic permittivity, and is half way between at 0.4 Å.", "As the Fermi level rises through the gap, the defect's charge goes from +3 to +2, then +1, then 0, then −2. (+3/+2) lies 0.06 eV above the valence-band top and 1.76 eV below the conduction-band bottom. (+2/+1) lies 0.30 eV above the valence-band top and 1.52 eV below the conduction-band bottom. (+1/0) lies 1.41 eV above the valence-band top and 0.41 eV below the conduction-band bottom. (0/−2) lies 1.63 eV above the valence-band top and 0.19 eV below the conduction-band bottom. It takes more than one electron at once, but there the charge −1 lies 0.09 eV higher, so near that a negative U isn't shown.", "Counting from the valence-band top, the study from r²SCAN's energies, in HSE06's gap of 1.6 eV, has (+2/+1) at 0.30 eV; (+1/−1) at 1.16 eV; (−1/−2) at 1.20 eV. That puts (+2/+1) 1.32 eV, (+1/−1) 0.45 eV and (−1/−2) 0.41 eV below HSE06's conduction-band bottom.", "At a charge of +3, its 3 nearest Zn (at first 2.34 Å away) move about 0.65 Å outwards. At a charge of +2, with one unpaired electron and 52% of the atoms' spin on three Zn and two P, its 3 nearest Zn (at first 2.34 Å away) move about 0.4 Å outwards. At a charge of +1, its 3 nearest Zn (at first 2.34 Å away) move by up to 0.3 Å outwards. At a charge of 0, with one unpaired electron and 44% of the atoms' spin on two Zn, its 3 nearest Zn (at first 2.34 Å away) move about 0.05 Å inwards. At a charge of −2, with one unpaired electron and 64% of the atoms' spin on one Zn and three Rb, one Zn atom nearby moves 2.5 Å, into the empty site, and then has 2 Zn at 2.35 Å and 3 Na at 3.05 to 3.13 Å.", "That near the valence-band top, and at so high a charge, (+3/+2) may not lie in the gap at all, given the error of the correction for the cell's size. That near the conduction-band bottom, and at so high a charge, (0/−2) may not lie in the gap at all, given the error of the correction for the cell's size.", "At a charge of −2 it has in effect become Zn on P's site beside a vacancy of Zn. No barrier to that change was calculated, so a plain vacancy may persist, with other levels. Only the nearest neighbours are listed, so longer bonds may be left out."]}, "run_times": {"this_property": ["Our DFT code, r²SCAN DFPT permittivity and Born charges with their ground state (6 atoms, 243 k-points, 576-point k-mesh for the density and further k-points of its own for the field's response): 46 s on 16 vCPUs (Intel Xeon).", "Our DFT code, RPA@r²SCAN dielectric matrix at one q-point with its ground state (6 atoms, 4 k-points, 1,232 empty bands, 150 eV screening cutoff): 7 s on 16 vCPUs (Intel Xeon).", "Our DFT code, DD-RSH-CAM single point (6 atoms, 144 k-points): 35 s on 16 vCPUs (Intel Xeon).", "Our DFT code, DD-RSH-CAM's screened stand-in single point with band energies (6 atoms, 144 k-points, bands at 4 k-points): 80 s on 16 vCPUs (Intel Xeon).", "Our DFT code, r²SCAN single point (6 atoms, 72 k-points): 6 s on 4 vCPUs (Intel Xeon).", "Our DFT code, HSE06 single point with band energies (6 atoms, 144 k-points, bands at 4 k-points): 75 s on 16 vCPUs (Intel Xeon).", "Our DFT code, r²SCAN single point with band energies (6 atoms, 144 k-points, bands at 4 k-points): 6 s on 4 vCPUs (Intel Xeon).", "Our DFT code, r²SCAN DFPT Γ-point phonons, permittivity and Born charges with their ground state (6 atoms, 243 k-points, 576-point k-mesh for the density and further k-points of its own for the field's response): 56 s on 16 vCPUs (Intel Xeon).", "pydefect, finite-size charge corrections, 28 runs: 1 to 3 s each on 4 vCPUs, summing to 64 s.", "Its runs, timed or not, include those on the perfect crystal, and the semilocal search for the defect's structures."]}}